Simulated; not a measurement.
{"formula": "CaSn2GeTe4", "space_group": "P2/m", "property": "band gap under pressure", "method": {"name": "r²SCAN+rVV10, from cells of slightly less and more volume with the shape and atoms relaxed, at 0 K", "program": "dft", "known_error": "In our tests of r²SCAN on nine mostly stiff crystals without moments, the gap's dE/d ln V was on average 1.0 eV from the measured one and its dE/dP 7 meV per GPa, though a soft crystal's error per GPa can be many times that."}, "notes": ["The remaining notes are on the crystal's structure and ground state.", "The ground state's two gaps alone don't show whether spin–orbit coupling has inverted the bands.", "With spin–orbit coupling a gap in r²SCAN+rVV10 is usually too narrow, unless the bands are inverted, so it needn't be nearer the real one than the gap without."], "caution": "Some of these results are doubtful; see the notes after them.", "structure": {"cell": {"a": 7.672, "b": 4.413, "c": 7.689, "beta": 109.41}, "sites": [["Ca", "1a", 0, 0, 0], ["Sn", "1e", 0.5, 0.5, 0], ["Sn", "1g", 0.5, 0, 0.5], ["Ge", "1f", 0, 0.5, 0.5], ["Te", "2m", 0.238, 0, 0.7386], ["Te", "2n", 0.2428, 0.5, 0.2552]], "relaxed_in": "r²SCAN+rVV10", "starting_structure": "a calculated one from the Alexandria database"}, "values": {"gap_slope_with_pressure_meV_per_GPa": -71.7, "gap_slope_with_log_volume_eV": 3.35, "least_direct_gap_slope_with_log_volume_eV": 2.77, "hydrostatic_bulk_modulus_GPa": 46.7}, "ground_state": {"method": "r²SCAN+rVV10", "program": "dft", "energy_above_hull_meV_per_atom": 60, "band_gap_eV": 0.3, "band_gap_with_spin_orbit_eV": 0.07, "magnetic_order": "none"}, "notes_on_the_results": {"notes": ["With 1% less and more volume (steps of 0.01 in ln V), and the shape and atoms relaxed, the pressure changes by +0.48 and −0.46 GPa, which is a bulk modulus of 46.7 GPa. Each 1% of volume changes a by 0.34%, b by 0.35% and c by 0.32%, and the angles too.", "The r²SCAN+rVV10 gap changes by −34 meV when squeezed and by +33 meV when stretched, so dE/d ln V is 3.35 eV and dE/dP is −71.7 meV per GPa.", "The least direct gap changes by −28 meV when squeezed and by +28 meV when stretched, so its dE/d ln V is 2.77 eV and its dE/dP is −59.4 meV per GPa.", "Spin–orbit coupling more than halves the gap in r²SCAN+rVV10, so these values, which leave it out, may be far off.", "The remaining notes are on the crystal's structure and ground state.", "In r²SCAN+rVV10, a gap as narrow as this crystal's is often half the real one, or less."]}, "run_times": {"this_property": ["r²SCAN+rVV10 relaxation in a fixed cell, 7 runs (8 atoms, 144 k-points): from 8 s (1 step) to 13 s (3 steps) on 16 vCPUs, summing to 71 s.", "r²SCAN+rVV10 single point with band energies, 3 runs (8 atoms, 96 k-points, bands at 47 k-points): 7 to 9 s each on 16 vCPUs (AMD EPYC), summing to 24 s.", "Together these used 25 vCPU-minutes."]}}